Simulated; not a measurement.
{"formula": "SrPdSbO6", "space_group": "P312", "property": "optical response and colour of a metal", "method": {"name": "r²SCAN", "program": "dft", "known_error": "In our tests on 21 metals, its reflectance near 633 nm missed the measured one by 4 percentage points in the median, but by 19 to 28 in copper, TiN and AuAl₂, and in an earlier test by 38 in VN."}, "notes": ["The spectrum is that of independent particles, without local fields or spin–orbit coupling. The free electrons' damping isn't calculated, but taken as 0.1 eV. The transitions between bands are smeared by 0.1 eV, and their lifetimes, which would smooth peaks and dips, are left out.", "A reflectance is a flat surface's at normal incidence, and the colour is that of its mirror reflection in daylight. They and ε are means over polarisations. The film is free-standing and has that mean ε, and the sunlight is AM1.5G. The sphere is far smaller than the wavelength, and a value for a range is a mean over photon energy.", "These are the figures of the magnetic order that is given, and can change much with that order. The plasma energy and colour can be far off if the moments are false.", "The lowest plasmon is taken as the first energy at which ε₁ rises through zero with an ε₂ under 2, or under 5 if that zero is sharp. The strongest peak of energy loss can lie far higher.", "The remaining notes are on the crystal's structure and ground state.", "Without a U, r²SCAN can turn an insulating oxide or halide with moments into a metal.", "r²SCAN can give a metal moments that are too large, or that the real one lacks, and can choose the wrong order."], "caution": "The crystal's structure or ground state is in some doubt; see the notes after the results.", "values": {"unscreened_plasma_energy_of_free_electrons_eV": 0.83, "polarisation_of_plasmon_and_onset": "none, as they are those of the mean ε", "lowest_plasmon_eV": 5.46, "interband_onset_eV": null, "reflectance_percent": {"450 nm": 20, "550 nm": 15, "633 nm": 13, "650 nm": 13}, "permittivity_at_633_nm": {"ε1": 4.5, "ε2": 0.4}, "interband_ε2": {"0.5 eV": 8.8, "0.75 eV": 7.9, "1 eV": 2.7, "1.25 eV": 1.4, "1.5 eV": 0.87, "2 eV": 0.37, "3 eV": 2.8, "5 eV": 7.9}, "colour_CIELAB": {"L*": 46, "a*": 0, "b*": -9, "C*": 9}, "sunlight_absorbed_by_an_opaque_piece_percent": 83, "daylight_through_a_10_nm_film_percent": 89, "width_of_hyperbolic_range_eV": 0.0, "absorption_of_a_small_sphere_in_water_um2_per_um3": {"400 to 700 nm": 3.2, "700 to 1350 nm": 5.7}, "mean_interband_ε2_from_800_to_2500_nm": 4.0}, "structure": {"cell": {"a": 5.23, "c": 5.416}, "sites": [["Sr", "1a", 0, 0, 0], ["Pd", "1d", "1/3", "2/3", 0.5], ["Sb", "1f", "2/3", "1/3", 0.5], ["O", "6l", 0.0021, 0.3729, 0.7029]], "relaxed_in": "r²SCAN", "starting_structure": "a calculated one from the Alexandria database"}, "ground_state": {"method": "r²SCAN", "program": "dft", "energy_above_hull_meV_per_atom": 94, "magnetic_order": "ferromagnetic"}, "notes_on_the_results": {"notes": ["The free electrons' plasma energy is 0.83 eV (0.8 across c and 0.9 along c). The mean ε₁ first rises through zero at 0.36 eV, but with an ε₂ of 9.1 that is too damped to count as a plasmon. The lowest zero that is sharp, or has little loss, is the plasmon at 5.46 eV.", "Up to 8 eV, the mean ε₂ of the transitions between bands has local peaks of 5.7 at 3.9 eV, 7.9 at 5.0 eV and 1.8 at 6.8 eV. It is already over 1 at 0.3 eV, the lowest energy that is looked at, so no onset is given. But it falls under 1 higher up. Counting only energies below 5 eV, it stays there longest from 1.48 eV, and that stretch ends at 2.58 eV. A clear window, in which it stays under 1 just above the plasmon, is looked for only where the plasmon lies under 5 eV.", "At 633 nm, depending on the polarisation, it reflects 14% across c and 11% along c, a contrast of 4 points by the unrounded values.", "Between 0.5 and 5 eV, a small sphere of it in water absorbs with its most prominent peak at 0.92 eV, where its cross-section for each volume is 16 μm² per μm³ and ε is −1.4 + 3.5i for the polarisation that absorbs most. By 5 eV that cross-section has risen further, to 47. The sphere's plasmon needs ε₁ near −3.5 and a small ε₂.", "From 5.03 eV to 5.57 eV, ε₁ is negative for one polarisation and positive for another, and that is the widest of several such stretches. But to count as hyperbolic it has to be larger in size than ε₂ in both, and no such range is 0.05 eV wide. Within that stretch it comes nearest at 5.42 eV, where ε is −0.67 + 2.8i across c and 0.77 + 3.2i along c.", "The remaining notes are on the crystal's structure and ground state.", "The Pd ions lie on a symmetry axis and, by a rough count from the net moment, may have their d level partly filled. Uniform strains that split it led to no clearly lower state, but no run started from a Jahn–Teller distortion that alternates from ion to ion. So r²SCAN could have missed a gap that needs such a distortion, or an order of the orbitals or charges."]}, "run_times": {"this_property": ["r²SCAN single point with independent-particle optics (9 atoms, 10×10×10 k-mesh, 90 bands, k·p interpolation between the k-points, spin-polarised): 57 s on 16 vCPUs (AMD EPYC)."]}}